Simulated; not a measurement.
{"property": "adsorption energy", "adsorbate": "AlMe2Cl", "adsorbate_name": "chlorodimethylaluminium", "adsorbate_formula": "C2H6AlCl", "surface": "bare TaC(100)", "series": ["Adsorption of the methylaluminium chlorides on bare TaC(100), changing the number of Cl", "Adsorption of compounds of Al on bare TaC(100), changing the ligands", "Adsorption of AlMe2Cl on the bare (100) faces of cubic nitrides and carbides, changing the compound"], "definition": "The energy of the slab with one adsorbate, less those of the relaxed clean slab and the free adsorbate, so that a negative one means binding. It has no zero-point, thermal or spin–orbit term.", "method": "Plane-wave PAW DFT, with a dipole correction and Gaussian smearing of 0.2 eV, extrapolated to none. r²SCAN+rVV10 relaxed the slabs at a cutoff of 570 eV with a shifted 3×3 mesh, and their energies are single points with a shifted 4×4 mesh. rev-vdW-DF2 and vdW-DF2 each relaxed the lowest structure and its references again, with no search of its own (so a looser form may be lower in it) and with the slab scaled to its own lattice, at 510 eV (570 for vdW-DF2). The free adsorbate is in a box, at Γ with 0.01 eV of smearing, relaxed from a conformer that the learned potential OrbMol chose. The DFT code's cutoffs are the middle of a smooth edge, and its single points have its search for lower electronic states. The slab's runs have no spin.", "slab": "The slab was cut from the bulk crystal, with 4 atomic layers. The lowest 2 are held at the bulk's places. Its cell has 52 Ta and 52 C, and one adsorbate on one side, which is 0.78 per nm².", "search": "The learned potential PET-MAD with D3 and another learned potential proposed poses from 240 starts and 48 further moves. DFT took a few steps in 10 trials, and went on to relax 4. The search was for the whole molecule, and didn't look for its reactions, whose products may lie much lower. Starts were put in contact, so a barrier may lie between the gas and a structure here.", "known_errors": "Against 5 measured energies of small molecules on RuO₂, IrO₂ and TiN, r²SCAN+rVV10 failed our check. It missed them by 0.47 eV on average (41% of their mean), mostly binding too strongly. The other methods' errors in the energies were 31% in rev-vdW-DF2, 17% in vdW-DF2 and 36% in RPBE. None of those adsorbates had Al or Cl. Against the RPA on its own structures, on Cu, Ru, Mo and TiN, r²SCAN+rVV10 bound molecules more strongly by 0.42 eV on average (44%, in 38 cases), and atoms and radicals by 0.45 eV (12%, in 17). rev-vdW-DF2 did so by 21% and 13%. In 70 random cases, two searches that were at least as thorough as this one differed by over 0.05 eV in five (by up to 1.2 eV, or about 50%), and in a sixth only one of them found a minimum with the molecule whole. So a lower structure is missed in a few per cent or more. In 25 cases, 1.3 to 2 times the area moved the energy by 0.02 eV on average (1%), and 0.19 at most. On ten metallic faces two more held layers moved CO's and O's energies by 0.06 eV on average (2%), and by 0.13 at most.", "notes": ["The energies count from a single molecule, but its vapour can be largely dimers or larger clusters, from which it would bind less strongly."], "adsorption_energy_eV": {"r²SCAN+rVV10": -2.43, "rev-vdW-DF2": -2.1, "vdW-DF2": -1.38}, "agreement": "The 3 functionals agree on the sign. They span 1.05 eV, or 43% of r²SCAN+rVV10's value.", "the_same_from_half_of_[AlMe2Cl]2_eV": {"r²SCAN+rVV10": -1.71, "rev-vdW-DF2": -1.46, "vdW-DF2": -0.86}, "log10_of_the_desorption_rate_per_s": {"about": "Only an estimate, which takes the binding energy for the barrier. Its prefactor of 1e16 per second is assumed, and could be off by two or three powers of ten. Each 0.1 eV of error in the energy is about another, and r²SCAN+rVV10 mostly binds too strongly, so the true rate is probably higher, and may lie outside the range. A reaction may come first.", "150 °C": {"r²SCAN+rVV10": -13, "range_over_the_functionals": [-13, 0]}, "300 °C": {"r²SCAN+rVV10": -5, "range_over_the_functionals": [-5, 4]}}, "in_r²SCAN+rVV10": {"geometry": {"about": "A bond here is a distance within 0.4 Å of the sum of two covalent radii, or 0.3 Å with H.", "binding": "Its Cl is bonded to 1 Ta of the surface; its Al is bonded to 1 C of the surface; 1 of its C is bonded to 1 Ta of the surface.", "bonds_to_the_surface": {"adsorbate Cl (which had bonds to 1 Al) to surface Ta (which had 5 C among its neighbours)": {"ang": [2.66], "bond_index_ICOBI": [0.32]}, "adsorbate Al (which had bonds to 2 C and 1 Cl) to surface C (which had bonds to 5 Ta)": {"ang": [2.03], "bond_index_ICOBI": [0.58]}, "adsorbate C (which had bonds to 1 Al and 3 H) to surface Ta (which had 5 C among its neighbours)": {"ang": [2.61], "bond_index_ICOBI": [0.22]}}, "height_of_its_lowest_Al_over_the_outermost_C_and_Ta_ang": 2.16, "its_most_changed_bonds_free_and_adsorbed_ang": {"Al–Cl": [[2.112, 2.247]], "Al–C": [[1.937, 2.015], [1.937, 1.957]]}, "angles_free_and_adsorbed_deg": {"at its bonded Al": [[116.4, 116.5, 127.1], [103.7, 110.7, 111.7]]}, "largest_move_in_the_slab_but_for_H_ang": {"Ta": 0.13}, "shortest_distance_to_its_periodic_images_ang": 6.94}, "parts_of_the_energy_eV": {"straining_the_slab": 0.3, "straining_the_adsorbate": 1.0, "joining_the_two_in_those_shapes": -3.73}, "rVV10's_term_within_the_whole_eV": -0.52, "bader_charges_e": {"net_on_the_adsorbate's_atoms": 0.06, "at_its_closest_bonds_before_and_after": {"adsorbate Cl (which had bonds to 1 Al)": [-0.85, -0.81], "adsorbate Al (which had bonds to 2 C and 1 Cl)": [2.36, 2.4], "surface C (which had bonds to 5 Ta)": [-1.88, -2.26], "adsorbate C (which had bonds to 1 Al and 3 H)": [-0.77, -0.8]}}, "dipole_of_the_free_adsorbate_debye": 2.09, "work_function_clean_and_covered_eV": [3.62, 3.75], "d_band_centre_of_the_clean_site_from_the_fermi_level_eV": {"Ta": 0.38}, "other_relaxed_structures": [{"binding": "Its Cl is bonded to 1 Ta of the surface; its Al is bonded to 1 C of the surface.", "closest_bonds": ["adsorbate Cl (which had bonds to 1 Al) to surface Ta (which had 5 C among its neighbours), 2.62 Å", "adsorbate Al (which had bonds to 2 C and 1 Cl) to surface C (which had bonds to 5 Ta), 2.04 Å"], "energy_from_the_same_zero_eV": -2.32}], "structure": {"about": "In Å, from the slab's nearest atom, with z along the outward normal.", "cell_ang": [[11.354, 0.0, 0.0], [0.0, 11.354, 0.0], [0.0, 0.0, 28.0]], "adsorbate": ["Al -0.13 0.33 1.99", "C 1.28 -0.48 3.08", "H 1.31 -1.57 2.99", "H 1.13 -0.24 4.13", "H 2.28 -0.12 2.81", "C -0.33 2.29 2.43", "H 0.64 2.56 2.87", "H -1.05 2.13 3.25", "H -0.70 3.21 1.97", "Cl -2.15 -0.52 2.48"], "nearest_atoms_of_the_slab": ["C 0.00 0.00 0.00", "Ta -0.45 2.24 -0.17", "C -0.89 4.40 -0.10", "Ta -2.25 -0.44 -0.18", "Ta 2.23 0.44 -0.26", "C 1.75 2.64 -0.09", "C -2.65 1.78 -0.09", "C 2.61 -1.74 -0.10", "Ta -3.09 3.96 -0.26", "C -1.76 -2.62 -0.11", "Ta 1.31 4.84 -0.26", "C -4.39 -0.86 -0.08", "Ta 0.43 -2.22 -0.26", "C 4.36 0.89 -0.07"]}}, "as_the_other_functionals_relaxed_it": {"rev-vdW-DF2": {"lattice_longer_by_percent": 0.2, "bond_from_its_Cl_to_Ta_ang": 2.66}, "vdW-DF2": {"lattice_longer_by_percent": 2.3, "bond_from_its_Cl_to_Ta_ang": 2.72}}, "orbital_levels_from_the_vacuum_eV": {"about": "An empty level within 1.2 eV of the vacuum is left out.", "r²SCAN+rVV10": {"free_adsorbate": {"highest_filled": -6.88}}}, "runs_below": "They are those on the slab with its adsorbate, and any that ran out of memory. The references' had like inputs, and are left out with their warnings. The first steps were stopped after six on purpose, which the DFT code can call a failure.", "run_times": ["run in the DFT code that needed more memory, 13 runs: 62 to 562 s each on 8 vCPUs (AMD EPYC, Intel Xeon).", "relaxations with a learned potential, and not DFT (114 atoms): 13 s on one shared H100.", "search for poses with the learned potential PET-MAD-S 1.6.0 and D3 (114 atoms): 1,371 s on 16 vCPUs (AMD EPYC).", "r²SCAN+rVV10 first steps from several poses in the DFT code, 3 runs (114 atoms): 1,286 to 2,692 s each on 16 vCPUs (AMD EPYC, Intel Xeon).", "r²SCAN+rVV10 relaxation, 3 runs (114 atoms): 268 to 1,116 s each on 16 vCPUs (AMD EPYC).", "run in the DFT code that needed more memory, 2 runs: 1,098 to 1,118 s each on 16 vCPUs (AMD EPYC).", "r²SCAN+rVV10 single point (114 atoms): 965 s on 32 vCPUs (AMD EPYC).", "r²SCAN+rVV10 single point (114 atoms): 637 s on 16 vCPUs (AMD EPYC).", "rev-vdW-DF2 relaxation (114 atoms): 555 s on 16 vCPUs (Intel Xeon).", "rev-vdW-DF2 single point (114 atoms): 255 s on 16 vCPUs (AMD EPYC).", "vdW-DF2 relaxation (114 atoms): 1,072 s on 16 vCPUs (AMD EPYC).", "vdW-DF2 single point (114 atoms): 281 s on 16 vCPUs (AMD EPYC)."]}